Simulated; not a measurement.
{"formula": "BaMg2Si2", "space_group": "I4/mmm", "property": "surface energy and work function", "of": {"face": "(1 0 3)", "termination": "Mg, with Si at 0.25 Å beneath it as cut"}, "method": {"name": "r²SCAN on a slab", "program": "dft", "known_error": "In our r²SCAN tests, work functions were 0.2 eV too low on average and up to 0.7 (37 faces of 16 crystals), and five elements' mean surface energies within 21% of measurement; compounds' are untested."}, "notes": ["The surface stress is rough: in our test on one face of a metal, it went from 0.8 to 1.9 N/m with the mesh and the thickness.", "The slab is bare and stoichiometric. A learned potential (PET-OMat) chose its cut and starting positions, from which r²SCAN relaxed it. A reconstruction may have been missed, and no other thickness was tried."], "caution": "The crystal's structure or ground state is in some doubt; see the notes after the results.", "structure": {"cell": {"a": 4.652, "c": 11.024}, "sites": [["Ba", "2a", 0, 0, 0], ["Mg", "4d", 0, 0.5, 0.25], ["Si", "4e", 0, 0, 0.3878]], "relaxed_in": "r²SCAN", "starting_structure": "a measured one from the Crystallography Open Database", "slab": {"atoms": 25, "thickness_A": 14.4, "surface_cell": {"a": 4.65, "b": 9.19, "gamma": 104.7}}}, "values": {"surface_energy_J_per_m2": 0.67, "work_function_eV": 3.26, "tensile_surface_stress_averaged_over_directions_N_per_m": 1.0, "outer_atoms_move_out_from_slab_middle_A": {"Mg": -0.17}}, "ground_state": {"method": "r²SCAN", "program": "dft", "energy_above_hull_meV_per_atom": 0, "magnetic_order": "none"}, "notes_on_the_results": {"notes": ["The cut breaks 14.5 Ba–Mg (3.61 Å), 9.7 Ba–Si (3.51 Å), 4.8 Mg–Mg (3.29 Å), 4.8 Mg–Si (2.78 Å) and 2.4 Si–Si (2.47 Å) bonds per nm², for the two new faces together.", "The remaining notes are on the crystal's structure and ground state.", "Learned potentials relaxed some other structures of this formula and put them higher, and DFT didn't calculate them, so one may still be lower."]}, "run_times": {"this_property": ["The learned potential PET-OMat, first guess at the structure, which DFT may not use (5 atoms): 10 s on 4 vCPUs (AMD EPYC).", "The learned potential PET-OMat, screening and relaxations of candidate slabs, 3 runs (at most 112 atoms): from 27 s (1 face) to 1.9 min (12 faces) on 16 vCPUs (AMD EPYC), summing to 2.8 min.", "r²SCAN relaxation in a fixed cell, 4 runs (cell with vacuum): from 29 s (20 atoms, 64 k-points, 4 steps) to 44 s (40 atoms, 24 k-points, 5 steps) on 16 vCPUs (AMD EPYC), summing to 2.3 min.", "r²SCAN single point, 6 runs: from 14 s (10 atoms, 864 k-points) to 56 s (20 atoms, 144 k-points, cell with vacuum) on 16 vCPUs (AMD EPYC), summing to 3.5 min.", "r²SCAN single point, 2 runs (5 atoms): 43 s (2,304 k-points) and 45 s (1,656 k-points) on 4 vCPUs (AMD EPYC).", "Together these used 2.4 vCPU-hours.", "These runs were for 4 cuts of its faces together."]}}